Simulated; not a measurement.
{"formula": "BaRhS2", "space_group": "Cmcm", "property": "plasma frequency and Fermi velocity", "method": {"name": "r²SCAN+rVV10", "program": "The DFT code and BoltzTraP2 26.3.1", "known_error": "In our tests on 28 metals, its plasma frequencies missed the measured ones by 13% in the median and were mostly too high, most of all in the magnets Fe and FeSn, at 1.7 and 2.6 times the measured."}, "notes": ["BoltzTraP2 interpolated the bands from 453 irreducible k-points. The sums over the Fermi surface are at 300 K, without spin–orbit coupling. The plasma frequency is Drude's, unscreened. All electrons are taken to have one mean free path λ, which isn't calculated. Correlations that make electrons heavier are left out.", "These are the figures of the magnetic order that is given, and can change much with that order."], "caution": "The crystal's structure or ground state is in some doubt; see the notes after the results.", "structure": {"cell": {"a": 6.725, "b": 10.755, "c": 5.404}, "sites": [["Ba", "4c", 0, 0.3501, 0.25], ["Rh", "4a", 0, 0, 0], ["S", "8g", 0.2352, 0.0992, 0.25]], "relaxed_in": "r²SCAN+rVV10", "starting_structure": "a calculated one from the Alexandria database"}, "values": {"plasma_frequency_eV": 2.06, "rms_fermi_velocity_1e5_m_per_s": 2.98, "resistivity_times_mean_free_path_1e-16_ohm_m2": 39.6, "lowest_plasma_frequency_eV": 0.92, "highest_plasma_frequency_eV": 3.23, "resistivity_times_mean_free_path_along_best_axis_1e-16_ohm_m2": 18.7, "resistivity_times_mean_free_path_along_worst_axis_1e-16_ohm_m2": 119, "spin_polarisation_of_current_percent": -4}, "ground_state": {"method": "r²SCAN+rVV10", "program": "dft", "energy_above_hull_meV_per_atom": 112, "magnetic_order": "ferromagnetic", "kind_of_order_is_decided_in_this_method": false}, "notes_on_the_results": {"notes": ["The plasma frequency is 3.23 eV along c, 1.21 along a and 0.92 along b, with a root mean square of 2.06.", "The resistivity times λ is 18.7 × 10⁻¹⁶ Ω m² along c, 72.0 along a and 119 along b, with a harmonic mean of 39.6.", "The mean plasma frequency is 1.43 eV for the majority spin and 1.49 eV for the minority spin, which add in squares. In these sums the two spins have 0.10 and 0.35 states per eV and atom, with root-mean-square velocities of 4.39 and 2.44 × 10⁵ m/s. With one relaxation time, the current's spin polarisation is 4%, in favour of the minority spin.", "The remaining notes are on the crystal's structure and ground state.", "The magnetic order is undecided, since the lowest states are too close to rank with confidence. DFT often gives a metal weak moments that the real one lacks, so this one's may not be real."]}, "run_times": {"this_property": ["r²SCAN+rVV10 single point with band energies, 5 runs (8 atoms, 512 k-points, spin-polarised): from 21 s (bands at 72 k-points) to 67 s (bands at 320 k-points) on 16 vCPUs (Intel Xeon), summing to 4.2 min.", "BoltzTraP2, band interpolation and Boltzmann transport, 3 runs (8 atoms, 7 bands): from 4 s (72 irreducible k-points) to 4 s (453 irreducible k-points) on 4 vCPUs (AMD EPYC), summing to 12 s.", "Together these used 69 vCPU-minutes."]}}